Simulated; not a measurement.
{"formula": "Nb2Fe3Al", "space_group": "P6_3/mmc", "property": "altermagnetism and spin splitting", "method": {"name": "r²SCAN", "program": "dft", "known_error": "Its classing of a given order agreed with a second analysis for all 137 antiferromagnets in our tests, so it is as sure as the calculated order and structure."}, "notes": ["The remaining notes are on the crystal's structure and ground state.", "r²SCAN can give a metal moments that are too large, or that the real one lacks, and can choose the wrong order."], "values": {"is_altermagnet": false, "largest_spin_moment_within_a_sphere_μB": 2.29, "best_other_order_less_best_altermagnet_meV_per_magnetic_atom": -262}, "structure": {"cell": {"a": 4.872, "c": 8.106}, "sites": [["Nb", "4f", "1/3", "2/3", 0.0627], ["Fe", "6h", 0.8284, 0.6568, 0.25], ["Al", "2a", 0, 0, 0]], "relaxed_in": "r²SCAN", "starting_structure": "a calculated one, made by putting other elements into a structure from the Materials Project or the Crystallography Open Database and relaxing it with the learned potential PET-OMat"}, "ground_state": {"method": "r²SCAN", "program": "dft", "energy_above_hull_meV_per_atom": 0, "magnetic_order": "antiferromagnetic"}, "notes_on_the_results": {"notes": ["In the calculated order, spins are parallel out to 4.22 Å, and opposed in all of the Fe–Fe pairs at 4.30 Å and in none at 4.87 Å. The real crystal's pattern can be another.", "It isn't an altermagnet, since an inversion takes one spin's atoms to the other's, which makes the two spins' bands the same at every k-point. Of the orders that were searched, the best altermagnet lies 262 meV per Fe higher. That compares the best order of each sort on the structure and k-points of the search's rougher runs, and so leaves out what each gains by relaxing."]}}